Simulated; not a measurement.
{"formula": "Cs2U2S5", "space_group": "Cmce", "property": "magnetic ground state among collinear orders", "method": {"name": "r²SCAN+rVV10", "program": "dft", "known_error": "On compounds of Ce, Yb and the actinides in our tests, it told rightly whether a magnet has a net moment or is an antiferromagnet in 29 of 41, and gave moments to 30 of 43 that have no magnetic order. Its competing phases and elements may have used any of our builds. Put on one zero, their energies agreed within 0.13 meV per atom in nine of ten, but about one magnetic run in fifty ended in another state."}, "notes": ["The moments are spins alone, and a site's is that within a sphere whose radius is about 0.4 of its atom's shortest bond.", "A label such as S1 counts that element's sites, in the structure's order.", "The values with spin–orbit coupling rest on a further run, with no atom moved and the spins started along c. All the others leave it out. A small change in an actinide's spin doesn't show that the coupling matters little.", "A partly filled 5f shell has several states in r²SCAN, and a calculation can end in one that is up to 0.1 eV per atom above the lowest, with another gap and another ranking of the magnetic orders.", "The moments on uranium are the spins alone, without the orbital moment, which opposes the spin and is usually as large or larger. The real moments on uranium, and their order, may be quite different, or they may vanish.", "The fillings of the 5f orbitals in these states weren't compared, so some of the difference between them may not be a coupling of the spins.", "r²SCAN puts the filled 5f levels of uranium too high and the empty ones too low, so the real gap may be much wider than r²SCAN's.", "With spin–orbit coupling a gap in r²SCAN+rVV10 is usually too narrow, so it needn't be nearer the real one than the gap without."], "caution": "Some of these results are doubtful; see the notes after them.", "values": {"magnetic_order": "antiferromagnetic", "kind_of_order_is_decided_in_this_method": true, "net_moment_μB_per_formula_unit": 0.0, "site_moments_μB": {"U": [1.87, -1.87], "S1": [0.03, -0.03, 0.0]}, "with_spin_orbit": {"sizes_of_spin_moments_μB": {"U": 1.73}}, "without_it_on_the_same_k_points": {"sizes_of_spin_moments_μB": {"U": 1.87}}, "list_of_orders": [{"order": "the ground state's order (spins opposed in all of the U–U pairs at 3.57 Å, half at 4.03 Å, none at 5.66 Å, none at 5.80 Å and half at 8.46 Å)", "energy_meV_per_magnetic_atom": -17.3}, {"order": "spins opposed in none of the U–U pairs at 3.57 Å, half at 4.03 Å, all at 5.66 Å, all at 5.80 Å and half at 8.46 Å", "energy_meV_per_magnetic_atom": -14.5}, {"order": "spins opposed in none of the U–U pairs at 3.57 Å, all at 4.03 Å, none at 5.66 Å, none at 5.80 Å and all at 8.46 Å", "energy_meV_per_magnetic_atom": -10.1}, {"order": "spins opposed in none of the U–U pairs at 3.57 Å, all at 4.03 Å, none at 5.66 Å, none at 5.80 Å and none at 8.46 Å", "energy_meV_per_magnetic_atom": -10.1}, {"order": "parallel spins", "energy_meV_per_magnetic_atom": 0}]}, "structure": {"cell": {"a": 16.678, "b": 7.695, "c": 7.7}, "sites": [["Cs", "8d", 0.209, 0, 0], ["U", "8f", 0, 0.1641, 0.3361], ["S", "4a", 0, 0, 0], ["S", "16g", 0.1021, 0.1434, 0.6433]], "relaxed_in": "r²SCAN+rVV10", "starting_structure": "a calculated one from the Alexandria database"}, "ground_state": {"method": "r²SCAN+rVV10", "program": "dft", "energy_above_hull_meV_per_atom": 0}, "notes_on_the_results": {"notes": ["By their coarse meshes of k-points, the list's energies can be several meV off.", "Spins are opposed in all of the U–U pairs at 3.57 Å and in half at 4.07 Å. The pairs that S bridges at over 140° are U–S–U at 5.76 Å (180°), all parallel.", "This is the lowest state found from 12 collinear starts. The list's distances and energies, per U, are from rougher runs with fewer k-points, on the structure relaxed from parallel spins. With the two compared states relaxed and with the full k-points, this state lies 24 meV per U below parallel spins. The list leaves out further states, from 0.0 up. In the list, the state at 0 is a metal.", "The ground state's band edges weren't searched for again with spin–orbit coupling, so its gap with that may be too wide."]}}